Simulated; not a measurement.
{"formula": "AgNbO3", "space_group": "R3c", "property": "orbital make-up of the electronic states", "method": {"name": "r²SCAN, with Löwdin's projections of the states", "program": "our DFT code", "known_error": "In our tests on 61 crystals, our DFT code and VASP agreed within 0.05 eV on a centre and 1 point on a share nine times in ten, but another choice of orbitals often changes a share by 10 to 60% of itself, and typically moves a centre by 0.1 eV, or by 0.3 for an early metal's d and 0.7 for a metal's p."}, "notes": ["Our DFT code projects the states on free atoms' orbitals, made orthogonal by Löwdin's method, and our own script averages over energy, so counts and shares are approximate.", "A shell's centre is the mean energy of the middle 80% of its filled states, over all its element's atoms, and its marks are the means around their 10% and 90% points. Its count includes its share of the bonds, so a formally empty shell has one too.", "What a shell has below the lowest energy that is counted, as in the 2s bands of N, O and F, is left out, so its count can be short.", "Energies are from the valence-band top, and states are counted down to −12 eV. A shell may have gaps between its marks, so its centre is a mean and needn't be a level. Weight in a distant band can pull a mark far out, and the centre too.", "The shares of the highest filled and the lowest empty state are means over any states that are degenerate with them. Those within 0.3 eV can differ, since a flatter band nearby can outweigh that state.", "The rest of the states lies in shells that aren't named, such as most elements' outer s, or in no orbital, as between the atoms. Most metals' empty p shells aren't projected on, so their neighbours' counts and shares take in part of that weight.", "The remaining notes are on the crystal's structure and ground state.", "r²SCAN puts Cu's and Ag's filled d levels too high, so such a compound's gap is typically 0.8 to 1.5 eV too narrow, and can close."], "structure": {"cell": {"a": 5.537, "c": 13.865}, "sites": [["Ag", "6a", 0, 0, 0], ["Nb", "6a", 0, 0, 0.2445], ["O", "18b", 0.001, 0.437, 0.0098]], "relaxed_in": "r²SCAN", "starting_structure": "a calculated one from the Alexandria database"}, "values": {"filled_shells": {"Ag 4d": {"electrons_per_atom": 9.9, "centre_eV": -1.25, "lower_mark_eV": -3.2, "upper_mark_eV": -0.3}, "Nb 4d": {"electrons_per_atom": 2.6, "centre_eV": -4.42, "lower_mark_eV": -5.7, "upper_mark_eV": -1.7}, "O 2p": {"electrons_per_atom": 4.9, "centre_eV": -3.08, "lower_mark_eV": -5.3, "upper_mark_eV": -0.5}}, "shares_within_0.3_eV_of_the_valence_band_top_percent": {"Ag 4d": 53, "O 2p": 44, "Nb 4d": 1, "the rest": 1}, "shares_within_0.3_eV_of_the_conduction_band_bottom_percent": {"Nb 4d": 82, "O 2p": 13, "Ag 4d": 1, "the rest": 3}, "shares_of_the_highest_filled_state_percent": {"Ag 4d": 55, "O 2p": 43, "Nb 4d": 1, "the rest": 1}, "shares_of_the_lowest_empty_state_percent": {"Nb 4d": 86, "O 2p": 11, "Ag 4d": 3, "the rest": 1}}, "ground_state": {"method": "r²SCAN", "program": "our DFT code", "energy_above_hull_meV_per_atom": 15, "magnetic_order": "none"}, "notes_on_the_results": {"notes": ["The remaining notes are on the crystal's structure and ground state.", "The crystal lies 15 meV per atom above another structure of this formula, one built by analogy in space group C2/m."]}, "run_times": {"this_property": ["Our DFT code, r²SCAN single point with density of states (10 atoms, 6×6×6 k-mesh, 12×12×12 k-mesh for the density of states): 21 s on 16 vCPUs (Intel Xeon)."]}}